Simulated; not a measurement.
{"step": "HF* → F* + H*", "face": "Mo(111)", "about": "Part of a network of reactions for the thermal atomic layer deposition of Mo on itself. The slab was cut from the crystal at rev-vdW-DF2's lattice (a = 3.149 Å), and is 9.7 Å thick, with its lowest 50% of atoms held. In rev-vdW-DF2 its surface energy is 8% above that of the lowest face that was tried, (110). In rev-vdW-DF2's tests of this slab with Cl, CO and an adatom, a finer k-mesh than the energies' moved an energy of adsorption by up to 0.03 eV (1.5%), a wider cell (where the site was the same) by 0.010 eV (0.6%), and more held layers by 0.06 eV (3.7%), where the percentages are of those energies' mean size.", "method": "Plane-wave PAW DFT in our DFT code. rev-vdW-DF2 made the structures and vibrations, from starts that learned potentials proposed, and r²SCAN+rVV10, optB88-vdW and RPBE are single points on those structures. optB88-vdW is close kin to rev-vdW-DF2, so their agreement shows little, and RPBE has no dispersion, so it binds large fragments too weakly. A star marks what is adsorbed. Each fragment is alone in its cell on a clean face, where a film that grows is crowded and rough. Energies are electronic, with no zero-point energy unless they say so. The slab is Mo84, with its lowest 42 atoms held, in a cell of 1.20 nm² by 25 Å, with a dipole correction. Its k-mesh is 2×2 shifted for structures and 3×3 shifted for energies, which are extrapolated from a Gaussian smearing of 0.2 eV. Each energy had a search for lower electronic states. rev-vdW-DF2's also tested for a magnet, and the other methods have spin only where it found one. Wavenumbers are with the slab held still, so by the reduced mass the stretch of a bond to one of its atoms is too low, by up to about half where that atom is much the lighter. Reactants and products are each at their lowest found, and apart, from runs that aren't among those timed here. Free molecules and solids were relaxed in rev-vdW-DF2 too, in cells and meshes of their own, and each method has one cutoff for them and the slab. Atoms count as bonded within 1.22 times the sum of their covalent radii plus 0.1 Å, and hollows of different stacking aren't told apart.", "search": "The learned potential PET-MAD began 18 scans and 40 guesses with the bonds half made, and refined the lowest, which it also tried at 24 other places. Another learned potential climbed from 32 copies of the lowest tops. DFT tried 1 of the lowest paths, and a lower one may exist. Moves between sites and conformers are taken to be faster than the step. One calculator jumped between all these structures, which is the likely cause of any warning on its trajectory's energy.", "known_errors": ["Against 15 barriers of small molecules on Ru, Rh, Ir and NiAl, derived from measurements (three are those of functionals that match molecular beams, one of them RPBE), the mean absolute error was 0.41 eV (46% of the mean size) in rev-vdW-DF2, 0.50 (55%) in r²SCAN+rVV10, 0.35 (39%) in optB88-vdW and 0.16 (18%) in RPBE. On average rev-vdW-DF2 put the 7 from the gas 0.56 eV (77%) too low, the 5 splittings on the surface 0.29 eV (31%) too low and the 3 recombinations 0.28 eV (22%) too high. In rev-vdW-DF2, 29 differences between them of over 0.2 eV (0.87 on average) were 58% off, and 86% had the right sign. So rev-vdW-DF2 missed our pass mark (0.2 eV and 25%, with differences under 50% off and 85% right in sign). RPBE met it. Trends between faces are barely tested. No measured case had a halogen, a precursor or a large ligand, or was on Mo or a silicide.", "A random 162 steps were searched again on PET-MAD alone, about three times as hard and from another seed. In rev-vdW-DF2 its top was over 0.1 eV lower (about 14% of a typical barrier) in 24, and that much higher in 11. Only 10 of the lower ones were converged saddles that lead to the products, and those were at most 0.5 eV lower.", "As a test of the program alone, VASP made r²SCAN+rVV10 single points on the same structures for 1099 steps of smaller fragments without spin. Its barriers differed from our DFT code's by a mean 0.004 eV (0.6% of their mean size), and by at most 0.03."], "outcome": "The top is a saddle that was converged on DFT's forces, with a negative curvature along its mode. DFT relaxations from its two sides gave the structures before and after it. Those could stop at 0.05 eV/Å, so either may be a shelf and no true minimum.", "top_above_the_reactants_eV": {"rev-vdW-DF2": 0.09, "r²SCAN+rVV10": 0.11, "optB88-vdW": 0.1, "RPBE": 0.14, "range": "0.05 eV, 45% of their mean size (0.02 eV without RPBE)"}, "top_above_the_free_molecule_eV": {"rev-vdW-DF2": -0.44, "r²SCAN+rVV10": -0.53, "optB88-vdW": -0.43, "RPBE": -0.11, "range": "0.42 eV, 111% of their mean size (0.10 eV without RPBE)", "signs": "agree"}, "reaction_energy_eV": {"rev-vdW-DF2": -1.51, "r²SCAN+rVV10": -1.59, "optB88-vdW": -1.6, "RPBE": -1.55, "range": "0.09 eV, 6% of their mean size (0.09 eV without RPBE)", "signs": "agree"}, "rates": {"about": "By transition-state theory, at kT/h over the highest in free energy of the top and the two sides, with no tunnelling, diffusion or count of equivalent paths. Where two fragments meet, a constant is per site, and is to be multiplied by both coverages. The adsorbate's atoms vibrate harmonically on a rigid slab, with imaginary modes and those under 50 cm⁻¹ raised to that, which understates the entropy of what is loosely bound.", "°C": [200, 300, 400], "forward": {"rev-vdW-DF2_zero_point_change_to_the_top_eV": -0.13, "rev-vdW-DF2_prefactor_over_the_top_at_300_°C_per_s": "3.8e+12", "log10_rate_constant_per_s": {"rev-vdW-DF2": [13.0, 13.0, 12.9], "r²SCAN+rVV10": [12.8, 12.8, 12.8], "optB88-vdW": [13.0, 12.9, 12.9], "RPBE": [12.5, 12.5, 12.6], "range": [0.5, 0.5, 0.3], "range_without_RPBE": [0.2, 0.2, 0.1]}}, "backward": {"rev-vdW-DF2_zero_point_change_to_the_top_eV": -0.09, "rev-vdW-DF2_prefactor_over_the_top_at_300_°C_per_s": "8.8e+12", "log10_rate_constant_per_s": {"rev-vdW-DF2": [-3.3, -0.4, 1.7], "r²SCAN+rVV10": [-4.4, -1.3, 0.9], "optB88-vdW": [-4.3, -1.2, 1.0], "RPBE": [-4.2, -1.2, 1.0], "range": [1.1, 0.9, 0.8], "range_without_RPBE": [1.1, 0.9, 0.8]}}, "from_the_gas": {"about": "Of an ideal gas that is trapped at every collision, and then either leaves or takes this step, on 15 sites a nm².", "collisions_per_site_and_s_at_10_Pa": [18000.0, 16000.0, 15000.0], "log10_chance_per_collision": {"rev-vdW-DF2": [0.0, 0.0, 0.0], "r²SCAN+rVV10": [0.0, 0.0, 0.0], "optB88-vdW": [0.0, 0.0, 0.0], "RPBE": [-0.1, -0.2, -0.3], "range": [0.1, 0.2, 0.3], "range_without_RPBE": [0.0, 0.0, 0.0]}}}, "in_rev-vdW-DF2": {"apart": {"HF*": "F to 1 Mo", "F*": "F to 1 Mo", "H*": "H to 2 Mo"}, "along_the_path": {"before": {"eV_against_the_top_on_the_structures_mesh": -0.08, "parting_F1–H2_Å": 0.99, "bonded": "F to 1 Mo"}, "top": {"eV_against_the_top_on_the_structures_mesh": 0.0, "parting_F1–H2_Å": 1.18, "bonded": "F to 1 Mo"}, "after": {"eV_against_the_top_on_the_structures_mesh": -1.5, "parting_F1–H2_Å": 3.11, "bonded": "F to 1 Mo; H to 3 Mo"}}, "at_the_top": {"bonds_to_the_slab_Å": {"F1–Mo(s)": [2.19]}, "own_bonds_Å": {"F1–H2": 1.18}, "bader_charge_e": -0.45, "bader_charges_e": {"F1": -0.71, "H2": 0.26}, "work_function_eV": {"clean": 4.27, "with_it": 4.46}, "d_band_centre_of_the_bonded_atoms_when_clean_eV": -0.09, "largest_move_of_a_slab_atom_Å": 0.07, "wavenumbers_cm-1": "914i 66 141 373 429 864", "structure_Å": "F1 0.00 0.00 1.81; H2 -0.22 -0.79 0.97; Mo(s) -0.01 1.32 0.06"}}, "notes": ["No barrier was sought between the gas and its adsorbed state."], "run_times": ["a search for a fragment's poses with the learned potential PET-MAD (86 atoms): 141 s on 16 vCPUs (Intel Xeon).", "a search for a step's saddles with the learned potential PET-MAD (86 atoms): 1,070 s on 16 vCPUs (Intel Xeon).", "rev-vdW-DF2 search for a saddle and its ends in our DFT code, with the learned potential PET-MAD choosing the steps (86 atoms): 652 s on 16 vCPUs (AMD EPYC).", "rev-vdW-DF2 relaxation of a slab in our DFT code (84 atoms): 71 s on 16 vCPUs (Intel Xeon).", "rev-vdW-DF2 single point on a slab in our DFT code, with a search for lower electronic states, 3 runs (84 to 86 atoms): 55 to 929 s each on 16 vCPUs (AMD EPYC, Intel Xeon).", "r²SCAN+rVV10 single point on a slab in our DFT code, with a search for lower electronic states, 2 runs (84 to 86 atoms): 183 to 282 s each on 16 vCPUs (AMD EPYC).", "optB88-vdW single point on a slab in our DFT code, with a search for lower electronic states, 2 runs (84 to 86 atoms): 81 to 92 s each on 16 vCPUs (AMD EPYC, Intel Xeon).", "RPBE single point on a slab in our DFT code, with a search for lower electronic states, 2 runs (84 to 86 atoms): 104 to 168 s each on 16 vCPUs (Intel Xeon).", "searches for saddles and their ends with a learned potential, and not DFT (86 atoms): 12 s on one shared H100.", "rev-vdW-DF2 force constants of an adsorbate by finite differences in our DFT code (86 atoms): 462 s on 16 vCPUs (Intel Xeon)."]}